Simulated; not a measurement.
{"step": "O–H → H on another O, sought towards the channel's middle, in a cell of charge +1", "site": "one of the stack's own O atoms", "place": "1.6 Å into the amorphous In₂O₃ from interface 2, amorphous In₂O₃ over amorphous HfO₂", "stack": "amorphous HfO₂ on amorphous In₂O₃", "series": ["a proton's hop in amorphous In₂O₃, towards the channel's middle, in a stack of amorphous HfO₂ on amorphous In₂O₃, by its depth at interface 2, amorphous In₂O₃ over amorphous HfO₂"], "model": "The clean cell has 250 atoms and is 11.0 × 11.0 Å in the plane. It repeats 14 Å of amorphous In₂O₃ and 12 Å of amorphous HfO₂, with no vacuum. The periodic stack has 14 Å of amorphous In₂O₃ and 12 Å of amorphous HfO₂, with two abrupt interfaces and no hydrogen. Both glasses were melted and quenched together, with walls to keep their cations from mixing, on the learned potential NEP89, and then annealed on the learned potential PET-MAD, while a restraint kept the layers from polarising along the normal. This one was chosen from 8 that r²SCAN relaxed, by their energies, gaps, built-in fields and odd coordinations. r²SCAN aged it by keeping whichever of 420 local disturbances lowered it without ordering the glass further, and relaxed its atoms and its period at a fixed area. It is one model of many possible local structures.", "method": "Plane-wave PAW DFT in our DFT code, with waves that fade out about a cutoff of 510 eV and end at 561, the one k-point (¼, ¼, ¼) and 0.01 eV of Gaussian smearing. A model of springs sketched routes for this step, with its possible partners and the sides from which they meet. A learned potential followed those, and proposed 4 routes. The meta-GGA r²SCAN took a single point at each one's top, and relaxed the ends of each, with all atoms free in a fixed lattice. It ran a climbing-image nudged elastic band of five inner images on 1 of them. The screened hybrid HSE06 then relaxed that route's ends and band again. The values in the double range-separated hybrid HISS are single points on HSE06's structures. A charge's periodic images are removed by this study's own solution of Komsa and Pasquarello's model for layered dielectrics. A band edge is the bulk's in the same functional, lined up by the potential in its layer. Every functional's start, top and end were solved with a search for lower electronic states. This is one step at one site of one model, and another mechanism can be lower. The energies have no vibrations, tunnelling or temperature.", "known_errors": "Against 10 measured activation energies of H₂'s reaction with dangling bonds and of the H's loss, with zero-point terms, HSE06 was 0.35 eV off on average (16% of their size). That missed our marks, but beat predicting no change between like cases. The others' mean misses were: HISS 0.36 eV (17%), r²SCAN 0.39 eV (18%). At the Si and Ge of a channel, its barriers counted from H₂ in the gas were on average 0.33 eV too low (21%), and its energies to free an H atom 0.48 eV too high (18%). Some of the measured barriers count from H₂ dissolved in the oxide, which could move that first error by 0.1 eV (6%) either way. Those are all in Si, SiGe, SiC or SiO₂, and no other material's, passivant's or step's energy was checked. In 162 cases drawn at random, a wider search from another seed found a top over 0.1 eV lower in r²SCAN for 11, by up to 1.05 eV (65% of its barrier). In 124 cases, VASP's r²SCAN barrier on the same structures differed by 0.01 eV on average (0.9%).", "notes": ["In r²SCAN another route's start, with the reactants placed otherwise, lies 0.05 eV under this one's, so the barrier from there is that much higher.", "The two paths differ in whether In19–O213, In36–O209, In37–O83, In42–O94 and In16–O184 change, so some of the functionals' spread may come from that."], "conventions": "The reaction energy is the end's less the start's. Each is this route's own local minimum, with the reactants or the products side by side, and their lowest form can lie well under it. Atoms keep their numbers in the clean stack, but for added ones and the site's own H, which follow those, and z runs across the layers. Each near atom is given in one periodic image, so a bond may cross the cell's edge. An IAO charge is an atom's charge in our DFT code's intrinsic atomic orbitals. This thin cell's gap is wider than the bulk's, so it can hold a carrier on atoms that it would leave in a thick layer.", "bonds_in_HSE06": {"broken": ["In9–O71", "In19–O213", "In36–O209", "In37–O83", "O63–H251"], "formed": ["In40–O63", "In42–O94", "O71–H251", "Hf138–O227"]}, "barrier_eV": {"HSE06": 0.42, "HISS": 0.52, "r²SCAN": 0.35}, "reverse_barrier_eV": {"HSE06": 0.57, "HISS": 0.63, "r²SCAN": 0.59}, "reaction_energy_eV": {"HSE06": -0.16, "HISS": -0.12, "r²SCAN": -0.24}, "agreement_of_the_functionals": {"spread_of_the_barrier": "0.17 eV, or 40% of HSE06's barrier", "all_give_the_reaction_energy_one_sign": true}, "paths": {"HSE06": {"distance_along_it_angstrom": [0.0, 0.62, 1.24, 1.73, 2.15, 2.64, 3.16], "uncorrected_energy_eV": [0.0, 0.06, 0.42, 0.07, -0.11, -0.15, -0.16], "lengths_angstrom": {"In9–O71": [2.24, 2.38, 2.55, 2.63, 2.68, 2.69, 2.74], "In19–O213": [2.29, 2.33, 2.45, 2.54, 2.62, 2.77, 2.88], "In36–O209": [2.28, 2.31, 2.35, 2.38, 2.4, 2.51, 2.64], "In37–O83": [2.43, 2.49, 2.54, 2.59, 2.62, 2.69, 2.75], "In40–O63": [2.95, 2.99, 3.04, 2.63, 2.3, 2.24, 2.23], "In42–O94": [2.61, 2.56, 2.48, 2.38, 2.29, 2.28, 2.28], "O63–H251": [0.97, 0.98, 1.25, 1.84, 2.2, 2.35, 2.36], "O71–H251": [2.01, 1.78, 1.21, 0.98, 0.97, 0.96, 0.96], "Hf138–O227": [2.97, 2.79, 2.72, 2.73, 2.71, 2.61, 2.46]}}, "r²SCAN": {"distance_along_it_angstrom": [0.0, 0.62, 1.19, 1.56, 1.99, 2.3, 2.73], "uncorrected_energy_eV": [0.0, 0.06, 0.36, 0.07, -0.18, -0.23, -0.25], "lengths_angstrom": {"In9–O71": [2.26, 2.39, 2.55, 2.59, 2.65, 2.66, 2.63], "In16–O184": [2.84, 2.71, 2.63, 2.62, 2.56, 2.48, 2.42], "In40–O63": [2.91, 2.94, 2.97, 2.7, 2.32, 2.25, 2.23], "O63–H251": [0.98, 0.99, 1.25, 1.7, 2.12, 2.28, 2.35], "O71–H251": [1.99, 1.76, 1.23, 1.0, 0.97, 0.97, 0.97], "Hf138–O227": [2.96, 2.73, 2.65, 2.65, 2.63, 2.57, 2.5]}}}, "hydrogen's_vibrations_in_r²SCAN": {"moving_atoms_with_all_others_held": ["H251"], "harmonic_modes_per_cm": {"start": [764, 1061, 3410], "top": ["1044i", 1344, 1541], "end": [591, 687, 3562]}, "zero_point_energy_to_add_eV": {"barrier": {"H": -0.146, "D": -0.103}, "reverse_barrier": {"H": -0.121, "D": -0.086}, "reaction_energy": {"H": -0.024, "D": -0.017}}}, "rates": {"about": "Estimates as (kT/h) exp(−barrier/kT), with any zero-point term above, and with no entropy or tunnelling. They are for atoms that already lie as at that end, so the supply of a reactant isn't in them. A barrier under 0.15 eV has none, nor has a path with no top between its ends, or an end that is held or that lies over a dip. The isotope ratio is from the harmonic partition functions of the modes above. An error of 0.1 eV is a factor of 18 at 125 °C, and of 6 at 400 °C.", "forward at 125 °C": {"log10_per_second": {"HSE06": 9.5, "HISS": 8.2, "r²SCAN": 10.3}, "spread_in_decades": 2.1, "rate_over_that_with_D_for_every_moving_H": 3.8}, "forward at 400 °C": {"log10_per_second": {"HSE06": 11.1, "HISS": 10.3, "r²SCAN": 11.6}, "spread_in_decades": 1.3, "rate_over_that_with_D_for_every_moving_H": 2.4}, "reverse at 125 °C": {"log10_per_second": {"HSE06": 7.2, "HISS": 6.5, "r²SCAN": 7.0}, "spread_in_decades": 0.7, "rate_over_that_with_D_for_every_moving_H": 3.4}, "reverse at 400 °C": {"log10_per_second": {"HSE06": 9.8, "HISS": 9.3, "r²SCAN": 9.6}, "spread_in_decades": 0.5, "rate_over_that_with_D_for_every_moving_H": 2.3}}, "electrons_in_HSE06": {"gap of amorphous In₂O₃, eV": 2.04, "start": {"iao_charges": {"H251": 0.38, "O63": -0.74, "O71": -0.82}}, "top": {"iao_charges": {"H251": 0.36, "O63": -0.79, "O71": -0.79}}, "end": {"iao_charges": {"H251": 0.37, "O63": -0.81, "O71": -0.74}}}, "ends_in_HSE06": {"start": [{"atom": "H251", "bonds_angstrom": {"O63": 0.972}}, {"atom": "O63", "bonds_angstrom": {"H251": 0.972, "In26": 2.158, "In25": 2.275, "In9": 2.285}, "bond_angles_degrees": [83.4, 89.6, 91.6, 101.2, 123.2, 135.4]}, {"atom": "O71", "bonds_angstrom": {"In45": 2.13, "In37": 2.226, "In52": 2.243, "In9": 2.245}, "bond_angles_degrees": [94.6, 97.7, 102.5, 104.7, 106.0, 143.4]}], "end": [{"atom": "H251", "bonds_angstrom": {"O71": 0.964}}, {"atom": "O63", "bonds_angstrom": {"In9": 2.129, "In25": 2.166, "In40": 2.231, "In26": 2.234}, "bond_angles_degrees": [91.5, 98.9, 104.1, 116.9, 119.9, 120.2]}, {"atom": "O71", "bonds_angstrom": {"H251": 0.964, "In37": 2.205, "In52": 2.234, "In45": 2.33}, "bond_angles_degrees": [94.4, 96.6, 98.5, 103.4, 118.2, 147.0]}]}, "near_atoms_in_HSE06_angstrom": {"start": {"H251": [0.03, -0.52, -0.45], "O71": [0.34, 0.69, 1.13], "O63": [-0.25, -0.34, -1.37], "In9": [0.19, 1.83, -0.8], "O53": [2.04, 0.74, -0.98], "O99": [-1.43, -1.76, 1.04], "In26": [-2.16, -1.29, -1.03], "In37": [2.31, -0.34, 1.08], "O80": [1.65, -2.07, -0.23], "In25": [1.79, -1.02, -2.11], "O114": [-2.78, 0.57, -0.18], "In52": [-0.86, -0.45, 2.65], "O213": [-0.58, 3.19, 0.68], "In45": [0.74, 2.41, 2.31], "O83": [1.0, -1.64, 2.66], "O94": [-1.22, 2.11, -2.44], "O110": [-1.38, -2.67, -2.41], "O223": [2.62, 1.06, 2.76], "O233": [0.14, 1.04, 3.94], "In40": [-0.47, 0.99, -4.0], "In36": [-3.29, 1.56, -2.03], "O192": [1.38, -0.16, -4.04], "O209": [-3.04, 3.35, -0.64], "In19": [-1.72, 5.13, 0.3], "Hf138": [1.48, 4.22, -3.17], "In42": [-2.31, 4.43, -2.96], "O227": [0.45, 5.16, -5.79]}, "top, those over 0.1 Å from the start": {"H251": [0.0, 0.0, 0.0], "O71": [0.3, 0.44, 1.09], "O63": [-0.24, -0.15, -1.22], "In9": [0.19, 1.96, -0.96], "O53": [2.05, 0.86, -0.92], "In26": [-2.05, -1.23, -1.0], "In25": [1.68, -0.92, -2.06], "In52": [-0.89, -0.54, 2.69], "O213": [-0.53, 3.06, 0.67], "In45": [0.75, 2.32, 2.26], "O83": [0.97, -1.76, 2.7], "O94": [-1.28, 2.24, -2.53], "O110": [-1.28, -2.6, -2.39], "Hf138": [1.43, 4.32, -3.28], "O227": [0.51, 5.16, -5.69]}, "end, those over 0.1 Å from the start": {"H251": [-0.13, -0.06, 0.48], "O71": [0.34, 0.38, 1.2], "O63": [-0.3, 0.06, -1.88], "In9": [0.15, 1.96, -1.03], "O53": [2.02, 0.86, -0.87], "O99": [-1.45, -1.66, 1.01], "In26": [-2.01, -1.13, -1.09], "In37": [2.41, -0.33, 0.98], "O80": [1.56, -2.01, -0.31], "In25": [1.64, -0.87, -2.14], "O114": [-2.7, 0.72, -0.29], "In52": [-0.93, -0.52, 2.8], "O213": [-0.46, 2.94, 0.69], "O83": [0.89, -1.76, 2.78], "O94": [-1.39, 2.43, -2.58], "O110": [-1.27, -2.53, -2.41], "O223": [2.57, 1.04, 2.67], "In40": [-0.53, 0.95, -3.91], "In36": [-3.31, 1.57, -2.19], "O192": [1.41, -0.14, -4.18], "O209": [-2.94, 3.64, -0.58], "In19": [-1.93, 5.39, 0.35], "Hf138": [1.32, 4.34, -3.34], "In42": [-2.38, 4.48, -2.76], "O227": [0.57, 5.08, -5.57]}}, "run_times": ["r²SCAN relaxation in our DFT code (250 atoms): 114 s on 16 vCPUs (AMD EPYC).", "r²SCAN single point with a search for lower states in our DFT code, 4 runs (250 to 251 atoms): 163 to 175 s each on 32 vCPUs (AMD EPYC).", "sketches of the reaction's routes from a model of springs: 4 s on 2 vCPUs (AMD EPYC).", "searches for saddles and their ends with a learned potential, and not DFT (251 atoms): 39 s on one shared H100.", "r²SCAN single point in our DFT code, 4 runs (251 atoms): 59 to 62 s each on 16 vCPUs (AMD EPYC).", "r²SCAN relaxation of a reaction's end in our DFT code, 8 runs (251 atoms): 127 to 391 s each on 16 vCPUs (AMD EPYC).", "r²SCAN elastic band in our DFT code (251 atoms): 528 s on 32 vCPUs (AMD EPYC).", "HSE06 relaxation in our DFT code (250 atoms): 29 s on one H200.", "HSE06 single point with a search for lower states in our DFT code, 3 runs (250 to 251 atoms): 55 to 58 s each on one H200.", "HSE06 relaxation of a reaction's end in our DFT code, 2 runs (251 atoms): 21 to 22 s each on one H200.", "HSE06 elastic band in our DFT code (251 atoms): 105 s on one H200.", "HSE06 single point with a search for lower states in our DFT code (251 atoms): 63 s on one H100.", "HISS single point with a search for lower states in our DFT code, 4 runs (250 to 251 atoms): 77 to 84 s each on one H200.", "r²SCAN displacements of hydrogen in our DFT code, 3 runs (251 atoms): 217 to 275 s each on 16 vCPUs (AMD EPYC)."]}